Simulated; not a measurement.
{"formula": "Rb3NaW2O8", "space_group": "P-3m1", "property": "band gap", "method": {"name": "HSE06, without phonons or spin–orbit coupling, but for the values that name the coupling", "program": "dft"}, "notes": ["The change that spin–orbit coupling makes to the gap is from HSE06 made self-consistent with it."], "structure": {"cell": {"a": 6.148, "c": 7.902}, "sites": [["Rb", "1a", 0, 0, 0], ["Rb", "2d", "1/3", "2/3", 0.3422], ["Na", "1b", 0, 0, 0.5], ["W", "2d", "1/3", "2/3", 0.7778], ["O", "2d", "1/3", "2/3", 0.0018], ["O", "6i", 0.1771, 0.8229, 0.6958]], "relaxed_in": "r²SCAN", "starting_structure": "a calculated one from the Materials Project"}, "values": {"band_gap_eV": 6.49, "gap_type": "indirect", "valence_top_at": "M", "conduction_bottom_at": "Γ", "least_direct_gap_eV": 6.54, "least_direct_gap_at": "Γ", "band_gap_with_spin_orbit_eV": 6.49, "gap_type_with_spin_orbit": "indirect, but nearly direct", "least_direct_gap_with_spin_orbit_eV": 6.52}, "ground_state": {"method": "r²SCAN", "program": "dft", "energy_above_hull_meV_per_atom": 1, "band_gap_eV": 5.58, "band_gap_with_spin_orbit_eV": 5.58, "magnetic_order": "none"}, "notes_on_the_results": {"on_the_method": {"known_error": "In our tests on 35 oxides of early transition metals to which it gave over 4 eV, HSE06's gap was always wider than the measured one, mostly an edge of absorption, by 1.0 eV on average."}}, "run_times": {"this_property": ["HSE06 single point with band energies, 2 runs (14 atoms, 18 k-points): 10 s (bands at 1 k-point) and 13 s (bands at 2 k-points) on 16 vCPUs (AMD EPYC).", "HSE06+SOC single point with band energies (14 atoms, 18 k-points, bands at 1 k-point): 94 s on 16 vCPUs (AMD EPYC).", "Together these used 31 vCPU-minutes."]}}